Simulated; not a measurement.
{"formula": "CoRhPt", "space_group": "C2/m", "property": "Bader charges", "method": {"name": "r²SCAN, with Bader's analysis of the density", "program": "our DFT code", "known_error": "In our tests on over 100 crystals, our DFT code's and VASP's mean charges of an element differed by 0.01 e in the median, and by about 0.3 e at most, in perchlorates, where our DFT code's match a calculation with all the electrons."}, "notes": ["A Bader charge is not an oxidation state: in a salt it's usually smaller, and in an alloy it also counts how the atoms share the space.", "Our own script averages the atoms' charges, and gives any maximum of the density on a bond between two like atoms of a non-metal or metalloid to those atoms.", "Electrons between the atoms, as in an electride, count as an atom's unless the density has a maximum there.", "The values leave out spin–orbit coupling.", "The remaining notes are on the crystal's structure and ground state.", "r²SCAN puts the magnetic metals Cr, Fe and Co too low in energy beside many of their compounds, so one that has been made can seem unstable, most of all where that element is among its competing phases.", "The magnetic orders were compared without spin–orbit coupling, which is strong on Rh, and can change which is lowest.", "r²SCAN can give a metal moments that are too large, or that the real one lacks, and can choose the wrong order."], "values": {"mean_charges_e": {"Co": 0.52, "Rh": -0.1, "Pt": -0.42}, "mean_basin_volumes_Å3": {"Co": 9.9, "Rh": 14.3, "Pt": 16.5}}, "structure": {"cell": {"a": 11.379, "b": 2.708, "c": 5.435, "beta": 103.77}, "sites": [["Co", "4i", 0.002, 0, 0.2688], ["Rh", "4i", 0.3408, 0, 0.419], ["Pt", "4i", 0.3444, 0, 0.9213]], "relaxed_in": "r²SCAN", "starting_structure": "a calculated one from the Alexandria database"}, "ground_state": {"method": "r²SCAN", "program": "our DFT code", "energy_above_hull_meV_per_atom": 24, "magnetic_order": "ferromagnetic"}, "run_times": {"this_property": ["Our DFT code, r²SCAN single point with Bader charges (6 atoms, 1,200 k-points, spin-polarised): 49 s on 16 vCPUs (AMD EPYC)."]}}